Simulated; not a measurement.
{"formula": "Y2NpPuO8", "space_group": "Pmmm", "property": "effective masses", "method": {"name": "r²SCAN without spin–orbit coupling or phonons, as the bare bands' conductivity masses, averaged over each edge's carriers at 300 K", "program": "The DFT code and BoltzTraP2 26.3.1", "known_error": "We have no test on magnets or on bands as narrow as its electrons', whose masses depend strongly on the functional, and whose real carriers often hop as small polarons."}, "notes": ["A carrier's mass is the harmonic mean over directions.", "The distance to the next band is the least at one k-point, among the states within 0.1 eV of the edge.", "A density-of-states mass is that of one band with both spins which would hold as many carriers.", "The moments are held in their order, which a real crystal may have lost at 300 K. Another order, even of nearly the same energy, can halve or double a heavy mass.", "In reality an actinide's 5f bands are much changed by spin–orbit coupling and by correlation, which are left out, so the figures for any edge that is made of them are only a rough guide.", "Coordinates of k are in the reciprocal axes of the conventional cell.", "The remaining notes are on the crystal's structure and ground state.", "A partly filled 5f shell has several states in r²SCAN, and a calculation can end in one that is up to 0.1 eV per atom above the lowest, with another gap and another ranking of the magnetic orders.", "The ground state's moments on neptunium and plutonium are the spins alone, without the orbital moments that spin–orbit coupling brings. The real moments on neptunium and plutonium, and their order, may be quite different, or they may vanish.", "r²SCAN puts the filled 5f levels of neptunium and plutonium too high and the empty ones too low, so the real gap may be much wider than r²SCAN's, as it was by 1.5 to 2 eV in our tests of three dioxides.", "The ground state's two gaps alone don't show whether spin–orbit coupling has inverted the bands.", "With spin–orbit coupling a gap in r²SCAN is usually too narrow, unless the bands are inverted, so it needn't be nearer the real one than the gap without.", "r²SCAN can choose the wrong magnetic order, or give one to a crystal that really has none."], "caution": "Some of these results are doubtful; see the notes after them.", "values": {"electron_mass_mₑ": 3.5, "electron_masses_by_direction_mₑ": {"along a": 2.5, "along b": 3.9, "along c": 4.7}, "electron_density_of_states_mass_mₑ": 3.1, "effective_density_of_conduction_states_at_300_K_per_cm3": 1.4e+20, "conduction_bottom_at": "near k = (0.33, 0, 0)", "distance_to_the_next_conduction_band_of_its_spin_eV": 0.01, "distance_to_the_conduction_bottom_of_the_other_spin_eV": 0.82, "hole_mass_mₑ": 1.2, "hole_masses_by_direction_mₑ": {"along c": 0.49, "along a": 2.1, "along b": 49}, "hole_density_of_states_mass_mₑ": 1.7, "effective_density_of_valence_states_at_300_K_per_cm3": 5.6e+19, "valence_top_at": "zone-boundary point k = (0, 0.5, 0.5)", "distance_to_the_next_valence_band_of_its_spin_eV": 0.18, "distance_to_the_valence_top_of_the_other_spin_eV": 0.98}, "structure": {"cell": {"a": 3.797, "b": 5.327, "c": 7.452}, "sites": [["Y", "2q", 0, 0, 0.2494], ["Np", "1f", 0.5, 0.5, 0], ["Pu", "1h", 0.5, 0.5, 0.5], ["O", "2m", 0, 0.2683, 0], ["O", "2n", 0, 0.2558, 0.5], ["O", "4v", 0.5, 0.2614, 0.2357]], "relaxed_in": "r²SCAN", "starting_structure": "a calculated one from the Alexandria database"}, "ground_state": {"method": "r²SCAN", "program": "dft", "energy_above_hull_meV_per_atom": 26, "magnetic_order": "ferromagnetic", "kind_of_order_is_decided_in_this_method": false}, "notes_on_the_results": {"notes": ["Spin–orbit coupling, which is left out, takes much of r²SCAN's gap, so the real masses may be far from these, and even several times lighter.", "HSE06 puts the conduction bottom at zone-boundary point k = (0.5, 0, 0), so the electrons' masses may differ from these.", "The gap of these bands, 0.20 eV, is well under HSE06's, 1.63, so their edges may be other states than the real ones, or have other shapes.", "The remaining notes are on the crystal's structure and ground state.", "The magnetic order is undecided, since the lowest states are too close to rank with confidence.", "The gap depends on the order: in r²SCAN and on the same k-points, another state, with opposed spins and no net moment, has a gap that is 0.06 eV wider."]}, "run_times": {"this_property": ["r²SCAN single point with band energies, 6 runs (12 atoms, 240 k-points, spin-polarised): from 38 s (bands at 86 k-points) to 74 s (bands at 320 k-points) on 16 vCPUs (Intel Xeon), summing to 5.5 min.", "r²SCAN single point with band energies (12 atoms, 240 k-points, bands at 2 k-points, spin-polarised): 89 s on 4 vCPUs (Intel Xeon).", "BoltzTraP2, band interpolation and Boltzmann transport (12 atoms, 7 bands, 664 irreducible k-points): 33 s on 4 vCPUs (AMD EPYC).", "Together these used 96 vCPU-minutes."]}}